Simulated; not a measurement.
{"formula": "Ho5Tl3", "space_group": "P6_3/mcm", "property": "phonon-limited electrical resistivity", "method": {"name": "An attempt at harmonic phonons and their coupling to the electrons by linear response in r²SCAN, without spin–orbit coupling", "program": "our DFT code", "known_error": "In our tests, several metals that have been made had an imaginary phonon in PBEsol, and of the 48 that didn't, three had one in r²SCAN."}, "notes": ["The remaining notes are on the crystal's structure and ground state.", "Ho is calculated as trivalent, with its 4f electrons held in the core, so their moment and levels are left out. Its PAW file is pslibrary's, regenerated with an added f projector that was set by agreement with VASP.", "The ground state's values with spin–orbit coupling are our DFT code's without it, plus the changes that VASP finds in r²SCAN, since our DFT code can't add it with our PAW files that hold 4f electrons in the core."], "caution": "The crystal's structure or ground state is in some doubt; see the notes after the results.", "structure": {"cell": {"a": 8.916, "c": 6.593}, "sites": [["Ho", "4d", "1/3", "2/3", 0], ["Ho", "6g", 0.2365, 0, 0.25], ["Tl", "6g", 0.5979, 0, 0.25]], "relaxed_in": "r²SCAN", "starting_structure": "a calculated one from the Materials Project"}, "values": {"resistivity_300K_microohm_cm": null}, "ground_state": {"method": "r²SCAN", "program": "our DFT code", "energy_above_hull_meV_per_atom": 10, "magnetic_order_without_4f_moments": "none"}, "notes_on_the_results": {"notes": ["No value is given. In r²SCAN it has an imaginary harmonic phonon, of 3.1i meV at Γ. The crystal may distort, or be held by its atoms' own motion, or the functional may be wrong. A mode this small can also come from too few k-points. Over the two modes of that frequency, Ho has 51% of the atoms' mean square displacement and Tl 49%. That displacement is 55% along c and 45% in the plane of a and b. Of the mean square motion between Ho and its nearest neighbours (Tl and Ho), 1% is along the bonds and the rest across them. Spin–orbit coupling is left out, which may matter with Tl.", "The remaining notes are on the crystal's structure and ground state.", "Only estimates put some other structures of this formula higher, so one may still be lower. They rest on stored DFT results in VASP's r²SCAN, shifted by a fit to the scale of our DFT code's r²SCAN. Only the shift depends on structures that a learned potential relaxed."]}, "run_times": {"this_property": ["Our DFT code, r²SCAN single point (16 atoms, 36 k-points): 13 s on 4 vCPUs (Intel Xeon).", "Our DFT code, r²SCAN single point (16 atoms, 288 k-points): 11 s on 16 vCPUs (AMD EPYC).", "Our DFT code, r²SCAN relaxation (16 atoms, 150 k-points, 2 steps): 10 s on 16 vCPUs (Intel Xeon).", "Our DFT code, r²SCAN DFPT electron–phonon coupling with its ground state, Boltzmann resistivity and Eliashberg equations, stopped early after an imaginary phonon (16 atoms, 6×6×6 k-mesh, 2×2×2 q-mesh): 14 min on 60 vCPUs (AMD EPYC).", "Together these used 14 vCPU-hours."]}}